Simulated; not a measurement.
{"formula": "SiP2", "space_group": "Pnma", "property": "orbital make-up of the electronic states", "method": {"name": "r²SCAN+rVV10, with Löwdin's projections of the states", "program": "our DFT code", "known_error": "In our tests on 61 crystals, our DFT code and VASP agreed within 0.05 eV on a centre and 1 point on a share nine times in ten, but another choice of orbitals often changes a share by 10 to 60% of itself, and typically moves a centre by 0.1 eV, or by 0.3 for an early metal's d and 0.7 for a metal's p."}, "notes": ["Our DFT code projects the states on free atoms' orbitals, made orthogonal by Löwdin's method, and our own script averages over energy, so counts and shares are approximate.", "A shell's centre is the mean energy of the middle 80% of its filled states, over all its element's atoms, and its marks are the means around their 10% and 90% points. Its count includes its share of the bonds, so a formally empty shell has one too.", "Energies are from the valence-band top, and states are counted down to −17 eV. A shell may have gaps between its marks, so its centre is a mean and needn't be a level. Weight in a distant band can pull a mark far out, and the centre too.", "The shares of the highest filled and the lowest empty state are means over any states that are degenerate with them. Those within 0.3 eV can differ, since a flatter band nearby can outweigh that state.", "The remaining notes are on the crystal's structure and ground state.", "The gap in r²SCAN+rVV10 is typically 20 to 30% too narrow, by our tests."], "caution": "Some of these results are doubtful; see the notes after them.", "structure": {"cell": {"a": 10.166, "b": 3.435, "c": 14.132}, "sites": [["Si", "4c", 0.1234, 0.25, 0.1557], ["Si", "4c", 0.1603, 0.25, 0.7692], ["P", "4c", 0.0062, 0.25, 0.884], ["P", "4c", 0.0903, 0.25, 0.6125], ["P", "4c", 0.2051, 0.25, 0.3041], ["P", "4c", 0.2935, 0.25, 0.0514]], "relaxed_in": "r²SCAN+rVV10", "starting_structure": "a calculated one from the Materials Cloud three-dimensional crystals database, as copied in the data set Massive Atomic Diversity"}, "values": {"filled_shells": {"Si 3p": {"electrons_per_atom": 2.5, "centre_eV": null, "lower_mark_eV": null, "upper_mark_eV": -1.4}, "P 3p": {"electrons_per_atom": 3.5, "centre_eV": -3.25, "lower_mark_eV": -8.1, "upper_mark_eV": -0.8}}, "shares_within_0.3_eV_of_the_valence_band_top_percent": {"P 3p": 77, "Si 3p": 12, "the rest": 11}, "shares_within_0.3_eV_of_the_conduction_band_bottom_percent": {"P 3p": 48, "Si 3p": 20, "the rest": 32}, "shares_of_the_highest_filled_state_percent": {"P 3p": 79, "Si 3p": 10, "the rest": 11}, "shares_of_the_lowest_empty_state_percent": {"P 3p": 40, "Si 3p": 16, "the rest": 44}}, "ground_state": {"method": "r²SCAN+rVV10", "program": "our DFT code", "energy_above_hull_meV_per_atom": 18, "magnetic_order": "none"}, "notes_on_the_results": {"notes": ["Part of Si 3p lies far down, among the s bands, which pull its lower mark down to −11.7 eV, and can pull its centre too, which comes out at −5.19 eV, so neither is given as a value.", "The rest of the states lies in shells that aren't named, such as most elements' outer s, or in no orbital, as between the atoms. At the lowest empty state it is so large that the named shells are a poor description.", "The remaining notes are on the crystal's structure and ground state.", "The crystal lies 18 meV per atom above another structure of this formula, a measured one (COD 8104412) in space group Pa-3, whose strongest bonds, judged by their lengths, form a three-dimensional network."]}, "run_times": {"this_property": ["Our DFT code, r²SCAN+rVV10 single point with density of states (24 atoms, 63 k-points, 384-point k-mesh for the density of states): 38 s on 16 vCPUs (AMD EPYC)."]}}